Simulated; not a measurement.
{"formula": "CuAlTe2", "space_group": "I-42d", "property": "Seebeck coefficient against doping and temperature", "of": {"carriers": "holes"}, "method": {"name": "Boltzmann equation at a constant relaxation time, on HSE06's bands with spin–orbit coupling, as our own script fitted them to its levels and r²SCAN's", "program": "The DFT code and BoltzTraP2 26.3.1", "known_error": "In our only tests with gaps over 1 eV in r²SCAN, on three oxides and TiCoSb, whose gaps reach 2.2 eV, it fell short of all 14 measured coefficients, typically by a third."}, "notes": ["BoltzTraP2 interpolated the bands from 295 k-points that symmetry leaves distinct, and misses further points near the edges by about 2 meV.", "Each mass is that of one parabolic band with as many holes and the same conductivity or Seebeck coefficient.", "The values without an axis are for grains of all orientations side by side.", "While one sign of carrier conducts, the coefficient depends on how the relaxation time changes with energy, and not on its length. The second set of values has scattering in proportion to the density of states, which in doped crystals missed measurements by more, nearly always falling short, and sometimes had the wrong sign.", "Doping only moves the Fermi level in the static crystal's bands, which is crude at 10²¹ per cm³. Phonon drag and polarons are left out, and whether the crystal can be so doped or so heated isn't calculated.", "The remaining notes are on the crystal's structure and ground state.", "r²SCAN+rVV10 puts Cu's and Ag's filled d levels too high, so such a compound's gap is typically 0.6 to 1.1 eV too narrow, and can close.", "With spin–orbit coupling a gap in r²SCAN+rVV10 is usually too narrow, so it needn't be nearer the real one than the gap without."], "values": {"net_doping_per_cm3": [1e+18, 1e+19, 1e+20, 1e+21], "seebeck_coefficient_microvolt_per_K": {"300 K": [448, 259, 103, 34], "600 K": [557, 361, 181, 67], "900 K": [623, 426, 238, 98]}, "seebeck_coefficient_with_scattering_by_density_of_states_microvolt_per_K": {"300 K": [348, 176, 57, 7], "600 K": [472, 280, 114, 19], "900 K": [538, 342, 161, 33]}, "seebeck_coefficient_by_axis_microvolt_per_K": {"a": {"300 K": [454, 263, 102, 34], "600 K": [558, 361, 180, 67], "900 K": [623, 426, 237, 97]}, "c": {"300 K": [436, 251, 105, 34], "600 K": [555, 359, 182, 67], "900 K": [623, 426, 239, 100]}}, "conductivity_over_relaxation_time_1e18_per_ohm_m_s": {"300 K": [0.057, 0.56, 5.3, 41], "600 K": [0.052, 0.52, 5.0, 40], "900 K": [0.048, 0.48, 4.6, 38]}, "conductivity_over_relaxation_time_by_axis_1e18_per_ohm_m_s": {"a": {"300 K": [0.054, 0.55, 5.3, 41], "600 K": [0.051, 0.51, 4.9, 40], "900 K": [0.048, 0.47, 4.6, 38]}, "c": {"300 K": [0.061, 0.58, 5.3, 42], "600 K": [0.053, 0.53, 5.0, 41], "900 K": [0.049, 0.49, 4.7, 39]}}, "fermi_level_below_the_valence_band_top_eV": {"300 K": [-0.06, 0.01, 0.11, 0.37], "600 K": [-0.19, -0.07, 0.08, 0.36], "900 K": [-0.35, -0.16, 0.03, 0.34]}, "conductivity_mass_in_electron_masses": {"300 K": [0.5, 0.51, 0.53, 0.68], "600 K": [0.54, 0.54, 0.57, 0.7], "900 K": [0.59, 0.59, 0.61, 0.74]}, "seebeck_mass_in_electron_masses": {"300 K": [0.7, 0.73, 0.8, 1.1], "600 K": [0.82, 0.82, 0.87, 1.1], "900 K": [0.91, 0.91, 0.95, 1.2]}, "highest_power_factor_over_relaxation_time_1e10_W_per_m_K2_s": {"300 K": 5.7, "600 K": 19, "900 K": 37}, "doping_at_that_power_factor_per_cm3": {"300 K": 7e+19, "600 K": 4e+20, "900 K": 8e+20}, "seebeck_coefficient_at_that_power_factor_microvolt_per_K": {"300 K": 124, "600 K": 97, "900 K": 109}, "with_a_coefficient_of_at_least_100_microvolt_per_K": {"highest_power_factor_over_relaxation_time_1e10_W_per_m_K2_s": {"600 K": 19}, "doping_at_that_power_factor_per_cm3": {"600 K": 4e+20}, "seebeck_coefficient_at_that_power_factor_microvolt_per_K": {"600 K": 101}}, "gap_of_these_bands_eV": 2.07}, "structure": {"cell": {"a": 6.015, "c": 11.953}, "sites": [["Cu", "4a", 0, 0, 0], ["Al", "4b", 0, 0, 0.5], ["Te", "8d", 0.2408, 0.25, 0.125]], "relaxed_in": "r²SCAN+rVV10", "starting_structure": "a calculated one from the Materials Project"}, "ground_state": {"method": "r²SCAN+rVV10", "program": "dft", "energy_above_hull_meV_per_atom": 0, "magnetic_order": "none"}, "notes_on_the_results": {"notes": ["The bands are r²SCAN's, corrected by a fit to HSE06's own levels at 41 k-points. Near the edges the fit misses a point that is left out of it by about 2 meV, on average.", "The bands have a gap of 2.07 eV, against a gap of 1.57 eV in r²SCAN with spin–orbit coupling.", "Within 0.3 eV of their top, the valence bands have maxima at Γ (one valley) and at Γ (one valley, 0.04 eV lower).", "The highest power factor is sought among the dopings of 10¹⁷ to 10²¹ per cm³ that give the coefficient the carriers' own sign, and leave the Fermi level within 0.5 eV of the gap. At 600 K its coefficient is under 100 μV/K in size, so the carriers' own conduction of heat would leave a poor thermoelectric."]}, "run_times": {"this_property": ["r²SCAN single point, 2 runs (8 atoms): 5 s (75 k-points) and 18 s (200 k-points) on 4 vCPUs.", "r²SCAN single point with band energies, 2 runs (8 atoms, 75 k-points): 21 s (bands at 27 k-points) and 30 s (bands at 49 k-points) on 4 vCPUs (Intel Xeon).", "r²SCAN+SOC single point with band energies, 5 runs (8 atoms, 75 k-points): from 16 s (bands at 19 k-points) to 2.4 min (bands at 117 k-points) on 16 vCPUs, summing to 5.4 min.", "r²SCAN+SOC single point with band energies, 3 runs (8 atoms, 75 k-points): from 39 s (bands at 2 k-points) to 47 s (bands at 5 k-points) on 4 vCPUs (AMD EPYC), summing to 2.1 min.", "Gaussian-process model of a hybrid's correction to the bands, 3 runs: 2 to 3 s each on 4 vCPUs (AMD EPYC), summing to 7 s.", "HSE06+SOC single point with band energies, 2 runs (8 atoms, 16 k-points, light settings): 4.7 min (bands at 16 k-points) and 6.7 min (bands at 20 k-points) on 16 vCPUs (AMD EPYC).", "BoltzTraP2, band interpolation and Boltzmann transport (8 atoms, 18 bands, 295 irreducible k-points): 14 s on 4 vCPUs (AMD EPYC).", "BoltzTraP2, band interpolation and search for valleys (8 atoms, 18 bands, 295 irreducible k-points): 12 s on 4 vCPUs (AMD EPYC).", "Together these used 4.7 vCPU-hours."]}}